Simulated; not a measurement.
{"formula": "BaSm2Ti4O12", "space_group": "Pm", "property": "relaxed structure and ground state", "method": {"name": "r²SCAN", "program": "our DFT code", "in_general": "The crystal is relaxed with density functional theory in our DFT code, a plane-wave PAW code, using r²SCAN, a meta-GGA functional, with spin. DFT starts from a learned potential's guess (PET-MAD or PET-OMat) where that lies near the starting structure, and from the starting structure too where the guess goes far. A few collinear magnetic orders are tried wherever a moment survives, and the relaxation keeps the starting symmetry unless such an order lowers it. All this is at 0 K, for perfectly ordered crystals, without zero-point energy, spin–orbit coupling, a Hubbard U or long-range dispersion forces.", "caveats": ["Sm's empty 4f level may really lie below the conduction band, and narrow the gap.", "Holding 4f in the core leaves false steps in formation energy. Beyond La's own error against measurement, our sesquioxides in plain r²SCAN are bound too weakly by 0.4 eV for each Pr, 0.25 for Nd and 0.1 for Sm, and too strongly by up to 0.1 for Tb to Er and 0.2 for Tm.", "The steps are smaller in alloys. The energy above competing phases mostly cancels these steps. A frozen 4f shell overstates the lanthanides' contraction. In our r²SCAN tests against measured cells, insulators' volumes were typically 2% too large with Pr or Nd and 1 to 2% too small with Dy to Tm, against 0.5% too large with Y, La or Lu.", "The real crystal is orthorhombic, with some Ba and some vacancies on the Sm sites at random. This is an ordered model of it.", "Our PAW files hold the 4f electrons of Sm in the core, as those of a trivalent ion, so its 4f moments and levels are left out unless a method treats that shell by name."]}, "notes": ["Sm is calculated as trivalent, with its 4f electrons held in the core, so their moment and levels are left out. Its PAW file is pslibrary's, regenerated by Quantum ESPRESSO 7.5's atomic code with an added f projector that was set by agreement with VASP.", "Holding 4f in the core leaves false steps in formation energy. Beyond La's own error against measurement, our sesquioxides in plain r²SCAN are bound too weakly by 0.4 eV for each Pr, 0.25 for Nd and 0.1 for Sm, and too strongly by up to 0.1 for Tb to Er and 0.2 for Tm. Gd's and Lu's, with 4f in the valence, are 0.15 and 0.2 too weak on that scale. The steps are smaller in alloys. The energy above competing phases mostly cancels these steps. A frozen 4f shell overstates the lanthanides' contraction. In our r²SCAN tests against measured cells, insulators' volumes were typically 2% too large with Pr or Nd and 1 to 2% too small with Dy to Tm, against 0.5% too large with Y, La or Lu. Sm's empty 4f level may really lie below the conduction band, and narrow the gap."], "values": {"volume_Å3_per_atom": 12.21, "density_g_per_cm3": 5.88, "band_gap_eV": 2.67, "least_direct_gap_eV": 2.67, "magnetic_order_without_4f_moments": "none"}, "structure": {"cell": {"a": 12.182, "b": 7.621, "c": 22.492, "beta": 90.38}, "sites": [["Ba", "1a", 0.0015, 0, -0.0006], ["Ba", "1a", 0.1028, 0, 0.2689], ["Ba", "1a", 0.299, 0, 0.6434], ["Ba", "1a", 0.6152, 0, 0.1527], ["Ba", "1a", 0.8031, 0, 0.7599], ["Ba", "1b", 0.1148, 0.5, 0.2558], ["Ba", "1b", 0.3043, 0.5, 0.6324], ["Ba", "1b", 0.5989, 0.5, 0.137], ["Ba", "1b", 0.7984, 0.5, 0.7494], ["Sm", "1a", 0.1161, 0, 0.8238], ["Sm", "1a", 0.2024, 0, 0.4545], ["Sm", "1a", 0.3002, 0, 0.0738], ["Sm", "1a", 0.3997, 0, 0.9058], ["Sm", "1a", 0.5143, 0, 0.4051], ["Sm", "1a", 0.6022, 0, 0.5708], ["Sm", "1a", 0.7094, 0, 0.9568], ["Sm", "1a", 0.7861, 0, 0.3219], ["Sm", "1a", 0.9003, 0, 0.4997], ["Sm", "1b", 0.014, 0.5, 0.995], ["Sm", "1b", 0.1029, 0.5, 0.8255], ["Sm", "1b", 0.2093, 0.5, 0.4413], ["Sm", "1b", 0.2875, 0.5, 0.0772], ["Sm", "1b", 0.4075, 0.5, 0.8949], ["Sm", "1b", 0.6133, 0.5, 0.5745], ["Sm", "1b", 0.7069, 0.5, 0.9429], ["Sm", "1b", 0.7957, 0.5, 0.326], ["Sm", "1b", 0.8958, 0.5, 0.4906], ["Ti", "2c", 0.0007, 0.2494, 0.3857], ["Ti", "2c", 0.0432, 0.2497, 0.7082], ["Ti", "2c", 0.0835, 0.251, 0.1178], ["Ti", "2c", 0.1041, 0.2552, 0.5541], ["Ti", "2c", 0.2063, 0.2496, 0.9462], ["Ti", "2c", 0.3082, 0.2486, 0.3441], ["Ti", "2c", 0.3202, 0.2459, 0.7835], ["Ti", "2c", 0.3607, 0.2483, 0.191], ["Ti", "2c", 0.4053, 0.2563, 0.5106], ["Ti", "2c", 0.5045, 0.2518, 0.0125], ["Ti", "2c", 0.5437, 0.249, 0.6881], ["Ti", "2c", 0.5802, 0.2542, 0.2882], ["Ti", "2c", 0.6045, 0.2432, 0.842], ["Ti", "2c", 0.6946, 0.2604, 0.4491], ["Ti", "2c", 0.8033, 0.2563, 0.0589], ["Ti", "2c", 0.8202, 0.2539, 0.6113], ["Ti", "2c", 0.8608, 0.2529, 0.2122], ["Ti", "2c", 0.9036, 0.2501, 0.8822], ["O", "1a", 0.029, 0, 0.4015], ["O", "1a", 0.0423, 0, 0.7276], ["O", "1a", 0.1017, 0, 0.0989], ["O", "1a", 0.0768, 0, 0.5396], ["O", "1a", 0.2294, 0, 0.9696], ["O", "1a", 0.2682, 0, 0.3508], ["O", "1a", 0.296, 0, 0.772], ["O", "1a", 0.3884, 0, 0.1692], ["O", "1a", 0.4353, 0, 0.5015], ["O", "1a", 0.4625, 0, 1.0067], ["O", "1a", 0.5179, 0, 0.673], ["O", "1a", 0.6111, 0, 0.2755], ["O", "1a", 0.6395, 0, 0.8443], ["O", "1a", 0.6825, 0, 0.4714], ["O", "1a", 0.8139, 0, 0.0524], ["O", "1a", 0.8036, 0, 0.5889], ["O", "1a", 0.857, 0, 0.2231], ["O", "1a", 0.8735, 0, 0.8898], ["O", "1b", 0.0208, 0.5, 0.7238], ["O", "1b", 0.1114, 0.5, 0.1237], ["O", "1b", 0.1339, 0.5, 0.5542], ["O", "1b", 0.1917, 0.5, 0.924], ["O", "1b", 0.3115, 0.5, 0.3479], ["O", "1b", 0.3056, 0.5, 0.8074], ["O", "1b", 0.358, 0.5, 0.1752], ["O", "1b", 0.3662, 0.5, 0.51], ["O", "1b", 0.5348, 0.5, -0.0044], ["O", "1b", 0.5438, 0.5, 0.6712], ["O", "1b", 0.5992, 0.5, 0.3034], ["O", "1b", 0.5817, 0.5, 0.8568], ["O", "1b", 0.73, 0.5, 0.4278], ["O", "1b", 0.7676, 0.5, 0.049], ["O", "1b", 0.7937, 0.5, 0.6238], ["O", "1b", 0.8905, 0.5, 0.2305], ["O", "1b", 0.9377, 0.5, 0.8963], ["O", "1b", 0.9598, 0.5, 0.3904], ["O", "2c", 0.0188, 0.231, 0.1895], ["O", "2c", 0.055, 0.2201, 0.9172], ["O", "2c", 0.075, 0.2868, 0.4689], ["O", "2c", 0.1245, 0.2445, 0.6418], ["O", "2c", 0.1419, 0.2921, 0.3565], ["O", "2c", 0.1594, 0.3037, 0.0249], ["O", "2c", 0.163, 0.2686, 0.7655], ["O", "2c", 0.2424, 0.2345, 0.133], ["O", "2c", 0.2511, 0.1874, 0.8678], ["O", "2c", 0.255, 0.1987, 0.5412], ["O", "2c", 0.2775, 0.2399, 0.2562], ["O", "2c", 0.322, 0.2351, 0.4305], ["O", "2c", 0.3626, 0.2865, 0.9645], ["O", "2c", 0.3882, 0.2729, 0.7115], ["O", "2c", 0.435, 0.2789, 0.0831], ["O", "2c", 0.4478, 0.2245, 0.8342], ["O", "2c", 0.4557, 0.2025, 0.3332], ["O", "2c", 0.467, 0.2589, 0.5862], ["O", "2c", 0.5144, 0.2697, 0.2129], ["O", "2c", 0.5464, 0.2844, 0.4728], ["O", "2c", 0.5791, 0.2147, 0.9285], ["O", "2c", 0.6255, 0.2519, 0.7558], ["O", "2c", 0.6458, 0.2056, 0.0422], ["O", "2c", 0.6607, 0.1946, 0.3699], ["O", "2c", 0.6636, 0.2286, 0.634], ["O", "2c", 0.7394, 0.2696, 0.2636], ["O", "2c", 0.7428, 0.309, 0.529], ["O", "2c", 0.7577, 0.3038, 0.8568], ["O", "2c", 0.7798, 0.2634, 0.1437], ["O", "2c", 0.8306, 0.2641, 0.9696], ["O", "2c", 0.858, 0.2157, 0.4318], ["O", "2c", 0.8892, 0.2283, 0.6843], ["O", "2c", 0.9315, 0.2243, 0.3131], ["O", "2c", 0.9438, 0.2762, 0.5621], ["O", "2c", 0.9585, 0.2904, 0.0672], ["O", "2c", 0.9617, 0.2457, 0.8079]], "relaxed_in": "r²SCAN", "starting_structure": "a guess, made by putting Sm into the structure of BaNd2Ti4O12 from the Crystallography Open Database", "before_relaxation": {"space_group": "Pm", "cell": {"a": 12.166, "b": 7.673, "c": 22.281, "beta": 90}, "sites": [["Ba", "1a", 0, 0, 0], ["Ba", "1a", 0.108, 0, 0.2588], ["Ba", "1a", 0.291, 0, 0.6445], ["Ba", "1a", 0.615, 0, 0.1445], ["Ba", "1a", 0.798, 0, 0.7588], ["Ba", "1b", 0.115, 0.5, 0.2521], ["Ba", "1b", 0.298, 0.5, 0.6378], ["Ba", "1b", 0.608, 0.5, 0.1378], ["Ba", "1b", 0.791, 0.5, 0.7521], ["Sm", "1a", 0.11, 0, 0.8262], ["Sm", "1a", 0.201, 0, 0.4522], ["Sm", "1a", 0.297, 0, 0.0684], ["Sm", "1a", 0.402, 0, 0.901], ["Sm", "1a", 0.504, 0, 0.401], ["Sm", "1a", 0.609, 0, 0.5684], ["Sm", "1a", 0.705, 0, 0.9522], ["Sm", "1a", 0.796, 0, 0.3262], ["Sm", "1a", 0.906, 0, 0.5], ["Sm", "1b", 0.004, 0.5, 0.9956], ["Sm", "1b", 0.109, 0.5, 0.8282], ["Sm", "1b", 0.205, 0.5, 0.4444], ["Sm", "1b", 0.296, 0.5, 0.0704], ["Sm", "1b", 0.406, 0.5, 0.8966], ["Sm", "1b", 0.61, 0.5, 0.5704], ["Sm", "1b", 0.701, 0.5, 0.9444], ["Sm", "1b", 0.797, 0.5, 0.3282], ["Sm", "1b", 0.902, 0.5, 0.4956], ["Ti", "2c", 0.004, 0.265, 0.3826], ["Ti", "2c", 0.0379, 0.252, 0.7091], ["Ti", "2c", 0.088, 0.263, 0.1119], ["Ti", "2c", 0.103, 0.259, 0.5574], ["Ti", "2c", 0.203, 0.25, 0.9483], ["Ti", "2c", 0.303, 0.241, 0.3392], ["Ti", "2c", 0.318, 0.237, 0.7847], ["Ti", "2c", 0.3681, 0.248, 0.1875], ["Ti", "2c", 0.402, 0.235, 0.514], ["Ti", "2c", 0.504, 0.235, 0.014], ["Ti", "2c", 0.5379, 0.248, 0.6875], ["Ti", "2c", 0.588, 0.237, 0.2847], ["Ti", "2c", 0.603, 0.241, 0.8392], ["Ti", "2c", 0.703, 0.25, 0.4483], ["Ti", "2c", 0.803, 0.259, 0.0574], ["Ti", "2c", 0.818, 0.263, 0.6119], ["Ti", "2c", 0.8681, 0.252, 0.2091], ["Ti", "2c", 0.902, 0.265, 0.8826], ["O", "1a", 0.03, 0, 0.3713], ["O", "1a", 0.047, 0, 0.7303], ["O", "1a", 0.079, 0, 0.1013], ["O", "1a", 0.104, 0, 0.5483], ["O", "1a", 0.225, 0, 0.9703], ["O", "1a", 0.272, 0, 0.3413], ["O", "1a", 0.287, 0, 0.7773], ["O", "1a", 0.402, 0, 0.1603], ["O", "1a", 0.421, 0, 0.4913], ["O", "1a", 0.485, 0, 0.9913], ["O", "1a", 0.504, 0, 0.6603], ["O", "1a", 0.619, 0, 0.2773], ["O", "1a", 0.634, 0, 0.8413], ["O", "1a", 0.681, 0, 0.4703], ["O", "1a", 0.802, 0, 0.0483], ["O", "1a", 0.827, 0, 0.6013], ["O", "1a", 0.859, 0, 0.2303], ["O", "1a", 0.876, 0, 0.8713], ["O", "1b", 0.004, 0.5, 0.7363], ["O", "1b", 0.119, 0.5, 0.1193], ["O", "1b", 0.134, 0.5, 0.5553], ["O", "1b", 0.181, 0.5, 0.9263], ["O", "1b", 0.302, 0.5, 0.3483], ["O", "1b", 0.327, 0.5, 0.7953], ["O", "1b", 0.359, 0.5, 0.1663], ["O", "1b", 0.376, 0.5, 0.5253], ["O", "1b", 0.53, 0.5, 0.0253], ["O", "1b", 0.547, 0.5, 0.6663], ["O", "1b", 0.579, 0.5, 0.2953], ["O", "1b", 0.604, 0.5, 0.8483], ["O", "1b", 0.725, 0.5, 0.4263], ["O", "1b", 0.772, 0.5, 0.0553], ["O", "1b", 0.787, 0.5, 0.6193], ["O", "1b", 0.902, 0.5, 0.2363], ["O", "1b", 0.921, 0.5, 0.9053], ["O", "1b", 0.985, 0.5, 0.4053], ["O", "2c", 0.032, 0.237, 0.1903], ["O", "2c", 0.055, 0.214, 0.9223], ["O", "2c", 0.072, 0.252, 0.4703], ["O", "2c", 0.119, 0.214, 0.6493], ["O", "2c", 0.145, 0.28, 0.3553], ["O", "2c", 0.146, 0.32, 0.0213], ["O", "2c", 0.163, 0.287, 0.7653], ["O", "2c", 0.243, 0.213, 0.1313], ["O", "2c", 0.26, 0.18, 0.8753], ["O", "2c", 0.261, 0.22, 0.5413], ["O", "2c", 0.287, 0.286, 0.2473], ["O", "2c", 0.334, 0.248, 0.4263], ["O", "2c", 0.351, 0.286, 0.9743], ["O", "2c", 0.374, 0.263, 0.7063], ["O", "2c", 0.439, 0.249, 0.0873], ["O", "2c", 0.452, 0.244, 0.8263], ["O", "2c", 0.454, 0.244, 0.3263], ["O", "2c", 0.467, 0.249, 0.5873], ["O", "2c", 0.532, 0.263, 0.2063], ["O", "2c", 0.555, 0.286, 0.4743], ["O", "2c", 0.572, 0.248, 0.9263], ["O", "2c", 0.619, 0.286, 0.7473], ["O", "2c", 0.645, 0.22, 0.0413], ["O", "2c", 0.646, 0.18, 0.3753], ["O", "2c", 0.663, 0.213, 0.6313], ["O", "2c", 0.743, 0.287, 0.2653], ["O", "2c", 0.76, 0.32, 0.5213], ["O", "2c", 0.761, 0.28, 0.8553], ["O", "2c", 0.787, 0.214, 0.1493], ["O", "2c", 0.834, 0.252, 0.9703], ["O", "2c", 0.851, 0.214, 0.4223], ["O", "2c", 0.874, 0.237, 0.6903], ["O", "2c", 0.939, 0.251, 0.3093], ["O", "2c", 0.952, 0.256, 0.5703], ["O", "2c", 0.954, 0.256, 0.0703], ["O", "2c", 0.967, 0.251, 0.8093]]}}, "notes_on_the_results": {"notes": ["Relaxed BaSm₂Ti₄O₁₂: space group Pm, 171 atoms in the primitive cell, 12.21 Å³ per atom, 5.88 g/cm³", "Neighbours: Ba1 has 12 O at 2.54 to 3.06 Å [distorted BaO₁₂ cuboctahedron]. Ba2 and Ba7 have 11 O at 2.68 to 3.16 Å. Ba3 and Ba9 have 10 O at 2.74 to 3.12 Å [more O from 3.56 Å]. Ba4 has 12 O (8 at 2.75 to 2.96 and 4 at 3.32 to 3.43 Å) [2 more O at 3.56 Å]. Ba5, Ba6 and Ba8 have 11 O at 2.65 to 3.33 Å [more O from 3.48 Å]. Sm1, Sm2, Sm4, Sm16 and Sm18 have 10 O at 2.34 to 3.02 Å [more O from 3.21 Å]. Sm3, Sm5, Sm6, Sm11 and Sm17 have 10 O (8 at 2.34 to 2.69 and 2 at 3.01 to 3.08 Å) [more O from 3.13 Å]. Sm7 and Sm12 have 9 O at 2.36 to 2.71 Å [3 more O at 3.22 to 3.28 Å]. Sm8, Sm13 and Sm15 have 10 O (8 at 2.34 to 2.58 and 2 at 2.93 to 3.15 Å) [more O from 3.33 Å]. Sm9 and Sm14 have 8 O at 2.29 to 2.73 Å [distorted SmO₈ cube; 4 more O at 3.11 to 3.13 Å]. Sm10 has 10 O at 2.38 to 2.92 Å [1 more O at 3.12 Å]. Ti1, Ti4 to Ti7, Ti9, Ti10, Ti12 to Ti16 and Ti18 have 6 O at 1.82 to 2.17 Å [TiO₆ octahedron, uneven bonds, angles 77 to 105°]. Ti2, Ti3 and Ti17 have 6 O (5 at 1.80 to 2.00 and 1 at 2.32 to 2.46 Å) [TiO₆ octahedron, uneven bonds, angles 73 to 108°]. Ti8 and Ti11 have 6 O (5 at 1.79 to 1.98 and 1 at 2.47 to 2.61 Å). O1 and O27 have 2 Ti at 1.96 Å (149 to 151° apart), 2 Sm (1 at 2.42 and 1 at 2.72 to 2.73 Å) and 1 Ba at 3.12 to 3.27 Å. O2, O6 to O8, O11, O12, O19, O20, O26, O28, O32 to O34 and O71 have 2 Ti at 1.91 to 1.99 Å (145 to 158° apart), 1 Sm at 2.34 to 2.52 Å and 1 Ba at 2.72 to 3.04 Å. O3, O13, O15 and O21 have 2 Ti at 1.90 to 1.97 Å (152 to 169° apart), 1 Sm at 2.49 to 2.71 Å and 1 Ba at 2.54 to 2.76 Å. O4, O10, O16, O24, O30, O31, O36, O43 to O45, O52, O61, O62 and O70 have 2 Ti at 1.88 to 2.13 Å (Ti–O–Ti 141 to 157°) and 2 Sm at 2.29 to 2.58 Å. O5 has 2 Ti at 1.99 Å (145° apart), 2 Sm at 2.49 and 2.53 Å and 1 Ba at 2.86 Å. O9, O35, O48 and O49 have 2 Ti at 1.95 to 2.07 Å (149 to 156° apart) and 3 Sm (2 at 2.32 to 2.59 and 1 at 3.01 to 3.15 Å). O14 and O22 have 2 Ti at 1.98 to 2.05 Å (149 to 150° apart) and 3 Sm at 2.45 to 2.72 Å. O17, O18, O59 and O64 have 2 Ti at 1.88 to 1.99 Å (153 to 165° apart), 1 Sm at 2.39 to 2.60 Å and 2 Ba at 2.89 to 3.34 Å. O23 and O25 have 2 Ti at 1.92 to 1.95 Å (159 to 174° apart), 1 Sm at 2.36 to 2.45 Å and 1 Ba at 3.06 to 3.16 Å. O29 and O53 have 2 Ti at 1.85 to 1.92 Å (145 to 155° apart) and 1 Sm at 2.34 to 2.44 Å. O37, O40, O50, O55, O58, O65 and O68 have 2 Ti at 1.80 to 2.00 Å (129 to 139° apart) and 2 Ba at 2.65 to 2.94 Å. O38 has 2 Ti at 1.96 and 2.01 Å (166° apart), 1 Ba at 2.58 Å and 3 Sm (1 at 2.79, 1 at 2.81 and 1 at 3.03 Å). O39 and O57 have 2 Ti at 1.96 to 2.12 Å (158 to 159° apart) and 3 Sm (1 at 2.36 to 2.39 and 2 at 2.69 to 2.78 Å). O41 and O46 have 2 Ti at 1.87 to 2.07 Å (152 to 157° apart), 1 Sm at 2.55 to 2.61 Å and 2 Ba at 2.78 to 3.14 Å. O42 has 2 Ti at 1.91 and 2.32 Å, 3 Sm (1 at 2.41, 1 at 2.46 and 1 at 3.08 Å) and 1 Ba at 3.06 Å. O47 has 2 Ti at 1.79 and 2.01 Å (135° apart) and 2 Ba at 2.80 and 2.82 Å. O51 and O69 have 2 Ti (1 at 1.82 to 1.84 and 1 at 2.43 to 2.61 Å), 2 Sm at 2.47 to 2.69 Å and 2 Ba (1 at 2.87 to 2.88 and 1 at 3.33 to 3.43 Å). O54 and O72 have 2 Ti (1 at 1.82 to 1.85 and 1 at 2.46 to 2.47 Å), 2 Sm at 2.58 to 2.68 Å and 2 Ba at 2.89 to 3.12 Å. O56 has 2 Ti at 1.89 and 1.93 Å (165° apart) and 2 Sm at 2.68 and 2.93 Å. O60 has 2 Ti at 1.89 and 2.13 Å (149° apart) and 3 Sm (1 at 2.39, 1 at 2.45 and 1 at 3.02 Å). O63 has 2 Ti at 1.92 and 2.11 Å (156° apart) and 4 Sm (2 at 2.38 to 2.52 and 2 at 3.06 to 3.11 Å). O66 has 2 Ti at 2.04 and 2.17 Å (164° apart), 3 Sm (1 at 2.42, 1 at 2.51 and 1 at 2.92 Å) and 1 Ba at 2.97 Å. O67 has 2 Ti at 2.05 and 2.06 Å (154° apart) and 3 Sm (1 at 2.30, 1 at 2.58 and 1 at 3.09 Å). The shortest Sm–Ti distance is 3.12 Å, Ba–Ti 3.36 Å, Ti–Ti 3.44 Å, Ba–Sm 3.68 Å, Sm–Sm 3.80 Å and Ba–Ba 3.82 Å.", "DFT ends in this structure both from the starting structure and from a learned potential's guess.", "Formation energy: −3.519 eV per atom, from bcc Ba (space group Im-3m), rhombohedral Sm (space group R-3m), ω-Ti (space group P6/mmm, lower in r²SCAN than its usual form) and O₂ molecules.", "Magnetism: no moments survive from a start with parallel spins. Sm's 4f moment is left out, since its 4f electrons are held in the core.", "Band gap (r²SCAN): 2.67 eV, direct, at Γ."]}, "run_times": {"this_calculation": ["The learned potential PET-OMat, first guess at the structure, which DFT may not use (171 atoms): 76 s on 4 vCPUs (AMD EPYC).", "Our DFT code, r²SCAN single point, 3 runs (171 atoms): from 3.1 min to 9.8 min (both of those: 6 k-points, spin-polarised) on 16 vCPUs (Intel Xeon), summing to 19 min.", "Our DFT code, r²SCAN relaxation, 3 runs (171 atoms): from 3.9 min (6 k-points, 11 steps) to 20 min (8 k-points, spin-polarised, 12 steps) on 16 vCPUs, summing to 35 min.", "Our DFT code, r²SCAN single point with band energies, 2 runs (171 atoms, 6 k-points): 4.9 min (bands at 11 k-points) and 5.9 min (bands at 42 k-points) on 16 vCPUs.", "Together these used 17 vCPU-hours."]}}